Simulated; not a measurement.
{"formula": "BaSe", "space_group": "Fm-3m", "property": "relaxed structure and ground state", "method": {"name": "RPBE", "program": "dft", "in_general": "The crystal is relaxed with density functional theory in a plane-wave PAW code, using RPBE, a GGA functional, with spin. DFT starts from a learned potential's guess (PET-MAD or PET-OMat) where that lies near the starting structure, and from the starting structure too where the guess goes far. A few collinear magnetic orders are tried wherever a moment survives, and the relaxation keeps the starting symmetry unless such an order lowers it. All this is at 0 K, for perfectly ordered crystals, without zero-point energy, spin–orbit coupling, a Hubbard U or long-range dispersion forces."}, "structure": {"cell": {"a": 6.748}, "sites": [["Ba", "4a", 0, 0, 0], ["Se", "4b", 0.5, 0.5, 0.5]], "relaxed_in": "RPBE", "starting_structure": "a measured one from the Crystallography Open Database", "before_relaxation": {"space_group": "Fm-3m", "cell": {"a": 6.6}, "sites": [["Ba", "4a", 0, 0, 0], ["Se", "4b", 0.5, 0.5, 0.5]]}}, "values": {"volume_Å3_per_atom": 38.42, "density_g_per_cm3": 4.67, "formation_energy_eV_per_atom": -2.03, "band_gap_eV": 2.21, "least_direct_gap_eV": 2.43, "magnetic_order": "none"}, "measured": ["Measured at an unlisted temperature: a = 6.600 Å (Wyckoff, Crystal Structures, volume 1, 1963; COD 9008601). The relaxed volume is 6.9% larger."], "notes_on_the_results": {"notes": ["Relaxed BaSe: space group Fm-3m, 2 atoms in the primitive cell, 38.42 Å³ per atom, 4.67 g/cm³", "Neighbours: Ba has 6 Se at 3.37 Å [BaSe₆ octahedron]. Se has 6 Ba at 3.37 Å.", "Formation energy: −2.030 eV per atom, from bcc Ba (space group Im-3m) and trigonal Se (space group P3_121).", "Magnetism: no moments survive from a start with parallel spins.", "Band gap (RPBE): 2.21 eV, indirect, from Γ to X. The least direct gap is 2.43 eV, at X."]}, "run_times": {"this_calculation": ["RPBE single point (2 atoms, 5×5×5 k-mesh, spin-polarised): 1 s on 4 vCPUs (Intel Xeon).", "RPBE relaxation, 2 runs (2 atoms): 2 s (5×5×5 k-mesh, 5 steps) and 2 s (8×8×8 k-mesh, 3 steps) on 4 vCPUs (Intel Xeon).", "RPBE single point with band energies, 3 runs (2 atoms, 5×5×5 k-mesh): from 1 s (bands at 47 k-points) to 1 s (bands at 11 k-points) on 4 vCPUs (Intel Xeon), summing to 3 s.", "Together these used 32 vCPU-seconds."]}}